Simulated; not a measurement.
{"formula": "YSeF", "space_group": "P2_1/m", "property": "point defect", "of": {"defect": "Se vacancy", "site": ["Se", "2e", 0.1602, 0.25, 0.9885]}, "method": {"name": "DD-RSH-CAM supercell at one k-point, with the atoms held where r²SCAN left them after a search in PBEsol, and corrected for its size", "program": "VASP 6.6.1, with our DFT code for the band gap and the permittivities, and pydefect 0.10.1 for the correction", "known_error": "Seven anion vacancies' levels were 0.2 eV from measured ones on average."}, "notes": ["VASP then ran DD-RSH-CAM on four of the defect's structures and on the perfect cell, with the atoms held. Those are the states that were stable in r²SCAN or might become so, and the hybrid hasn't tested any other charge. The valence-band top is the perfect cell's highest level, moved by r²SCAN's step from its k-point to the true top, and the gap of 3.7 eV is DD-RSH-CAM's by our DFT code. DD-RSH-CAM's share of exact exchange falls from 100% at short range to 21% at long range, which is the inverse of the crystal's electronic permittivity, and is half way between at 0.4 Å.", "Only the nearest neighbours are listed, so longer bonds may be left out.", "In our tests on seven alkali halides, DD-RSH-CAM's gap was within 0.45 eV of the measured one in five, and 0.8 and 1.3 eV too wide in the two fluorides. So this gap may be too wide, and levels may lie nearer one edge or both than is given.", "The remaining notes are on the crystal's structure and ground state.", "The gap in r²SCAN is typically 20 to 30% too narrow, by our tests."], "caution": "Some of these results are doubtful; see the notes after them.", "structure": {"cell": {"a": 9.982, "b": 4.086, "c": 13.033, "beta": 104.73}, "sites": [["Y", "2e", 0.0389, 0.25, 0.3799], ["Y", "2e", 0.377, 0.25, 0.8864], ["Y", "2e", 0.5443, 0.25, 0.3726], ["Y", "2e", 0.8831, 0.25, 0.8609], ["Se", "2e", 0.1602, 0.25, 0.9885], ["Se", "2e", 0.3289, 0.25, 0.4819], ["Se", "2e", 0.5868, 0.25, 0.7708], ["Se", "2e", 0.7579, 0.25, 0.2642], ["F", "2e", 0.0859, 0.25, 0.2062], ["F", "2e", 0.5503, 0.25, 0.0444], ["F", "2e", 0.9128, 0.25, 0.6935], ["F", "2e", 1.0189, 0.25, 0.5501]], "relaxed_in": "r²SCAN", "starting_structure": "a calculated one from the Materials Project"}, "values": {"host_band_gap_eV": 3.71, "stable_charges": [2, 1, 0], "further_charges_may_be_stable": true, "transition_levels": [{"charges": "+2/+1", "above_valence_band_eV": 2.8, "below_conduction_band_eV": 0.9}, {"charges": "+1/0", "above_valence_band_eV": 3.22, "below_conduction_band_eV": 0.49}]}, "ground_state": {"method": "r²SCAN", "program": "our DFT code", "energy_above_hull_meV_per_atom": 12, "magnetic_order": "none"}, "notes_on_the_results": {"notes": ["Charges from +2 to 0 were calculated, in a supercell of 72 atoms whose images lie 10.0 Å apart. There, at one mean-value k-point, away from Γ, VASP relaxed nine defect structures with PBEsol, and then, with r²SCAN, the best at each charge that the defect held. A relaxation stops, often at its first step in the second functional, once it is predicted to gain under 4 meV more in the first or 8 meV in the second, and that gain is counted. One that runs out of steps may have up to 50 meV left. The size correction (after Kumagai and Oba) uses a static permittivity of 12.8 to 13.7 by axis. Of three sites it is on the one that is lowest at a charge of +2, by 0.57 and 0.99 eV in PBEsol. Its other charges were started only there, and on another site its levels may differ. Of the four sites that Se has, only three were calculated.", "As the Fermi level rises through the gap, the defect's charge goes from +2 to +1, then 0. (+2/+1) lies 2.80 eV above the valence-band top and 0.90 eV below the conduction-band bottom. (+1/0) lies 3.22 eV above the valence-band top and 0.49 eV below the conduction-band bottom. No negative state was found to be stable in the gap.", "Counting from the valence-band top, the study from r²SCAN's energies, in HSE06's gap of 3.1 eV, has (+2/+1) at 2.21 eV; (+1/0) unsettled at 2.61 eV. That puts (+2/+1) 0.84 eV below HSE06's conduction-band bottom. That study's energy at a charge of +1 isn't plain r²SCAN's, whose self-interaction tends to spread a carrier. The trapped electron's energy is taken from its orbital, as calculated in the same structure without that carrier.", "At a charge of +2, one F atom nearby moves 1.9 Å towards the site, and then has 2 Y at 2.25 Å. At a charge of +1, with one unpaired electron and 72% of the atoms' spin on two Y, one F atom nearby moves 1.5 Å towards the site, and then has 2 Y at 2.16 Å. At a charge of 0, its 4 nearest Y (at first 2.81 to 2.94 Å away) move about 0.1 Å inwards, and its nearest F (at first 3.11 Å away) moves about 0.2 Å inwards.", "With self-interaction taken out, the study in r²SCAN traps an electron 0.84 eV from the conduction-band bottom, at a charge of +1. Methods can differ by half an eV or more on such a carrier, even on one structure.", "No run was made at a negative charge, since the search stops where PBEsol shows no level of the defect's own for more electrons, so such a state isn't ruled out.", "The study in r²SCAN has these doubts, which the hybrid hasn't tested. With the Fermi level at the valence-band top, F on Se's site and a distant vacancy of F together cost 1.5 eV less, so there this vacancy may turn into such a pair."]}, "run_times": {"this_property": ["Our DFT code, r²SCAN DFPT permittivity and Born charges with their ground state (24 atoms, 36 k-points, further k-points of its own for the field's response): 75 s on 16 vCPUs (AMD EPYC).", "Our DFT code, RPA@r²SCAN dielectric matrix at one q-point with its ground state (24 atoms, 2 k-points, 2,145 empty bands, 100 eV screening cutoff): 92 s on 16 vCPUs (AMD EPYC).", "Our DFT code, DD-RSH-CAM single point (24 atoms, 18 k-points): 3.8 min on 16 vCPUs (AMD EPYC).", "Our DFT code, DD-RSH-CAM's screened stand-in single point with band energies (24 atoms, 18 k-points, bands at 2 k-points): 4.6 min on 16 vCPUs (AMD EPYC).", "Our DFT code, r²SCAN single point (24 atoms, 18 k-points): 19 s on 4 vCPUs (AMD EPYC).", "Our DFT code, HSE06 single point with band energies (24 atoms, 18 k-points, bands at 2 k-points): 4.5 min on 16 vCPUs (AMD EPYC).", "Our DFT code, r²SCAN single point with band energies (24 atoms, 36 k-points, bands at 4 k-points): 11 s on 16 vCPUs (AMD EPYC).", "Our DFT code, r²SCAN DFPT Γ-point phonons, permittivity and Born charges with their ground state (24 atoms, 36 k-points, further k-points of its own for the field's response): 3.0 min on 16 vCPUs (AMD EPYC).", "pydefect, finite-size charge corrections, 16 runs: 2 to 7 s each on 4 vCPUs (AMD EPYC), summing to 53 s.", "Its runs, timed or not, include those on the perfect crystal, and the semilocal search for the defect's structures."]}}